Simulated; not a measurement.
{"formula": "GaNbVO6", "space_group": "P4_2nm", "property": "band gap and magnetic moments under pressure", "method": {"name": "r²SCAN+U (U = 1 eV on V), from cells of slightly less and more volume with the shape and atoms relaxed, at 0 K", "program": "dft", "known_error": "In our tests of r²SCAN on nine mostly stiff crystals without moments, the gap's dE/d ln V was on average 1.0 eV from the measured one and its dE/dP 7 meV per GPa, though a soft crystal's error per GPa can be many times that, and those tests say nothing of a magnet's slopes."}, "notes": ["The remaining notes are on the crystal's structure and ground state.", "r²SCAN+U can choose the wrong magnetic order, or give one to a crystal that really has none.", "A U can give moments to a compound with one d electron that really has none, as it does the metal SrVO₃, and VO₂, whose ions really pair."], "caution": "Some of these results are doubtful; see the notes after them.", "structure": {"cell": {"a": 4.574, "c": 9.017}, "sites": [["Ga", "2a", 0, 0, 0], ["Nb", "2a", 0, 0, 0.3384], ["V", "2a", 0, 0, 0.6692], ["O", "4c", 0.194, 0.194, 0.8304], ["O", "4c", 0.1981, 0.1981, 0.4992], ["O", "4c", 0.2065, 0.2065, 0.1662]], "relaxed_in": "r²SCAN+U (U = 1 eV on V)", "starting_structure": "a calculated one from the Alexandria database"}, "values": {"gap_slope_with_pressure_meV_per_GPa": -1.2, "gap_slope_with_log_volume_eV": 0.29, "least_direct_gap_slope_with_log_volume_eV": 0.23, "log_moment_slope_with_log_volume": 0.51, "hydrostatic_bulk_modulus_GPa": 236}, "ground_state": {"method": "r²SCAN+U", "program": "dft", "energy_above_hull_meV_per_atom": 31, "band_gap_eV": 1.47, "magnetic_order": "antiferromagnetic"}, "notes_on_the_results": {"notes": ["With 2% less and more volume (steps of 0.02 in ln V), and the shape and atoms relaxed, in the same magnetic order, the pressure changes by +4.95 and −4.49 GPa, which is a bulk modulus of 236 GPa. Each 1% of volume changes a by 0.37% and c by 0.25%.", "The r²SCAN+U gap changes by −7 meV when squeezed and by +5 meV when stretched, so dE/d ln V is 0.29 eV and dE/dP is −1.2 meV per GPa.", "The least direct gap changes by −5 meV when squeezed and by +4 meV when stretched, so its dE/d ln V is 0.23 eV and its dE/dP is −1.0 meV per GPa.", "The integral of the spin density's size, which is 0.14 μB per atom, changes by −0.98% when squeezed and by +1.06% when stretched, so d ln m/d ln V is 0.51.", "A small strain leads to a lower energy, so the structure may be unstable, and these results are for it with its symmetry kept.", "A slope of under 1 eV in the volume is within the method's error, so even its sign is unsure."]}, "run_times": {"this_property": ["r²SCAN+U relaxation in a fixed cell, 5 runs (36 atoms, 100 k-points, spin-polarised): from 33 s (2 steps) to 67 s (6 steps) on 16 vCPUs, summing to 4.0 min.", "r²SCAN+U single point with band energies, 3 runs (36 atoms, 100 k-points, bands at 33 k-points, spin-polarised): 33 to 45 s each on 16 vCPUs (AMD EPYC), summing to 2.0 min.", "Together these used 96 vCPU-minutes."]}}